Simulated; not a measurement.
{"formula": "MgCO3", "space_group": "R-3c", "property": "the elastic constants, and the bulk, shear and Young's moduli, in a hybrid", "method": {"name": "small strains in a hybrid, starting from the crystal as relaxed in B3LYP", "program": "dft", "run_in": "B3LYP", "as_run": ["The DFT code strained the relaxed crystal in B3LYP. Its stresses are corrected for a coarse k-mesh by runs of r²SCAN."], "by_quantity": ["bulk modulus: B3LYP, Hill's mean"], "in_general": "The crystal is strained slightly along each independent direction, in the hybrid that relaxed it and its own magnetic order. Each cell's atoms are relaxed on a coarse k-mesh, and r²SCAN's change of stress on a fine one corrects for that, except in a magnetic or correlated insulator, or where a strain nearly closes r²SCAN's gap. The moduli are Hill's means at 0 K. The DFT code relaxes the crystal and each strained cell's atoms, and gives the stresses. Our own scripts combine them and fit the constants."}, "notes": ["The DFT code strained the relaxed crystal in B3LYP. Its stresses are corrected for a coarse k-mesh by runs of r²SCAN."], "structure": {"cell": {"a": 4.657, "c": 15.174}, "sites": [["Mg", "6b", 0, 0, 0], ["C", "6a", 0, 0, 0.25], ["O", "18e", 0.2754, 0, 0.25]], "relaxed_in": "B3LYP", "starting_structure": "a measured one from the Crystallography Open Database"}, "values": {"bulk_modulus_in_GPa": 110, "shear_modulus_in_GPa": 67, "Young's_modulus_in_GPa": 167}, "notes_on_the_results": {"notes": ["Elastic constants in GPa (atoms relaxed under strains of about 1%, x along a and y in the plane of a and b): C₁₁ = 252, C₁₂ = 73.6, C₁₃ = 53.7, C₃₃ = 153, C₄₄ = 52.5, C₁₄ = 15.7.", "A polycrystal, by Hill's mean: bulk modulus 110 GPa, shear modulus 66.8 GPa, Young's modulus 167 GPa, Poisson's ratio 0.25.", "Held at the hybrid's lattice and not its own, and with its atoms relaxed, r²SCAN gives a bulk modulus of 105 GPa and a shear modulus of 66.9 GPa."]}, "run_times": {"this_calculation": ["r²SCAN relaxation in a fixed cell for the elastic constants (10 atoms, 200 k-points, 3 steps): 7 s on 4 vCPUs (AMD EPYC).", "r²SCAN relaxation in a fixed cell for the elastic constants, 4 runs (10 atoms, 200 k-points): from 5 s (4 steps) to 21 s (5 steps) on 16 vCPUs (AMD EPYC), summing to 39 s.", "B3LYP relaxation in a fixed cell for the elastic constants, 4 runs (10 atoms, 36 k-points): from 14 s (2 steps) to 35 s (3 steps) on 16 vCPUs (AMD EPYC), summing to 82 s.", "r²SCAN single point for the elastic constants, 8 runs (10 atoms): from 2 s (36 k-points) to 8 s (200 k-points) on 4 vCPUs (AMD EPYC), summing to 32 s.", "Together these used 35 vCPU-minutes."]}}